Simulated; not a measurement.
{"formula": "CuAlSnSe4", "space_group": "I-4", "property": "point defect", "of": {"defect": "Cu vacancy"}, "method": {"name": "HSE06 supercell at one k-point, with the atoms held where r²SCAN+rVV10 left them after a search in PBEsol, and corrected for its size", "program": "VASP 6.6.1, with our DFT code for the band gap and the permittivities, and pydefect 0.10.1 for the correction"}, "notes": ["Charges from +1 to −1 were calculated, in a supercell of 56 atoms whose images lie 11.1 Å apart. There, at one mean-value k-point, away from Γ, VASP relaxed six defect structures with PBEsol, and then, with r²SCAN+rVV10, the best at each charge that the defect held. A relaxation stops, often at its first step in the second functional, once it is predicted to gain under 4 meV more in the first or 8 meV in the second, and that gain is counted. One that runs out of steps may have up to 50 meV left. The size correction (after Kumagai and Oba) uses a static permittivity of 10.0 to 11.6 by axis.", "A shallow level's depth isn't the hybrid's own, since the model takes its mass and permittivity from the study in r²SCAN.", "The remaining notes are on the crystal's structure and ground state.", "r²SCAN+rVV10 puts Cu's and Ag's filled d levels too high, so such a compound's gap is typically 0.6 to 1.1 eV too narrow, and can close."], "caution": "Some of these results are doubtful; see the notes after them.", "structure": {"cell": {"a": 5.561, "c": 11.12}, "sites": [["Cu", "2a", 0, 0, 0], ["Al", "2b", 0, 0, 0.5], ["Sn", "2c", 0, 0.5, 0.25], ["Se", "8g", 0.2257, 0.2719, 0.6244]], "relaxed_in": "r²SCAN+rVV10", "starting_structure": "a calculated one from the Materials Project"}, "values": {"host_band_gap_eV": 1.59, "stable_charges": [0, -1], "transition_levels": [{"charges": "0/-1", "above_valence_band_eV": 0.07, "below_conduction_band_eV": 1.52, "kind": "shallow acceptor"}]}, "ground_state": {"method": "r²SCAN+rVV10", "program": "our DFT code", "energy_above_hull_meV_per_atom": 11, "magnetic_order": "none"}, "notes_on_the_results": {"notes": ["VASP then ran HSE06 on two of the defect's structures and on the perfect cell, with the atoms held. Those are the states that were stable in r²SCAN or might become so, and the hybrid hasn't tested any other charge. The valence-band top is the perfect cell's highest level, moved by r²SCAN's step from its k-point to the true top, and the gap of 1.6 eV is HSE06's by our DFT code. These values leave out spin–orbit coupling, which narrows the ground state's gap by 0.04 eV.", "As the Fermi level rises through the gap, the defect's charge goes from 0 to −1. (0/−1) is shallow: no deeper state of its hole was found, and a hydrogen-like model with a calculated band mass of 0.57 free-electron masses binds it by roughly 0.07 eV. No positive state was found to be stable in the gap.", "Counting from the valence-band top, the study from r²SCAN+rVV10's energies, in the same gap, has (0/−1) shallow, about 0.07 eV from the valence-band top by a hydrogen-like model.", "At a charge of −1, its 4 nearest Se (at first 2.42 Å away) move about 0.1 Å inwards.", "In HSE06 some of the charge is in a band at a charge of 0, so that state is left out.", "These further numbers aren't settled. A state at a charge of 0 isn't counted, since some of the charge is in a band. If it is counted, then by HSE06's own states, at 0 and −1, (0/−1) lies 0.09 eV above the valence-band top. The energy of so spread a hole depends on the cell. At its one k-point, the perfect crystal's highest filled level lies 0.11 eV below the valence-band top, and the hole gains up to 0.10 eV by exchange with itself."], "on_the_method": {"known_error": "This sort of defect wasn't checked systematically, but donors' levels deeper than 0.1 eV were 0.3 eV from measured ones on average, and anion vacancies' 0.5 eV."}}, "run_times": {"this_property": ["Our DFT code, r²SCAN single point, 2 runs (7 atoms): 9 s (4×4×4 k-mesh) and 14 s (245 k-points) on 4 vCPUs (AMD EPYC).", "Our DFT code, r²SCAN single point with band energies, 2 runs (7 atoms, 128 k-points): 9 s (bands at 3 k-points) and 23 s (bands at 126 k-points) on 4 vCPUs (AMD EPYC).", "Our DFT code, HSE06 single point with band energies (7 atoms, 5×5×5 k-mesh, bands at 2 k-points): 74 s on 16 vCPUs (Intel Xeon).", "Our DFT code, r²SCAN single point with band energies (7 atoms, 128 k-points, bands at 4 k-points): 13 s on 4 vCPUs (Intel Xeon).", "Our DFT code, r²SCAN DFPT Γ-point phonons, permittivity and Born charges with their ground state (7 atoms, 128 k-points, 432-point k-mesh for the density and further k-points of its own for the field's response): 2.2 min on 16 vCPUs (Intel Xeon).", "pydefect, finite-size charge corrections, 6 runs: 2 s each on 4 vCPUs (AMD EPYC), summing to 12 s.", "Its runs, timed or not, include those on the perfect crystal, and the semilocal search for the defect's structures."]}}